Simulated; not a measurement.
{"formula": "NiZnGa4", "space_group": "P4/mcc", "property": "plasma frequency and Fermi velocity", "method": {"name": "r²SCAN", "program": "The DFT code and BoltzTraP2 26.3.1", "known_error": "In our tests on 28 metals, its plasma frequencies missed the measured ones by 13% in the median and were mostly too high, most of all in the magnets Fe and FeSn, at 1.7 and 2.6 times the measured."}, "notes": ["BoltzTraP2 interpolated the bands from 9633 irreducible k-points. The sums over the Fermi surface are at 300 K, without spin–orbit coupling. The plasma frequency is Drude's, unscreened. All electrons are taken to have one mean free path λ, which isn't calculated. Correlations that make electrons heavier are left out."], "caution": "The crystal's structure or ground state is in some doubt; see the notes after the results.", "values": {"plasma_frequency_eV": 7.33, "rms_fermi_velocity_1e5_m_per_s": 9.59, "resistivity_times_mean_free_path_1e-16_ohm_m2": 9.51, "lowest_plasma_frequency_eV": 7.27, "highest_plasma_frequency_eV": 7.36, "resistivity_times_mean_free_path_along_best_axis_1e-16_ohm_m2": 9.49, "resistivity_times_mean_free_path_along_worst_axis_1e-16_ohm_m2": 9.55}, "structure": {"cell": {"a": 6.086, "c": 4.963}, "sites": [["Ni", "2a", 0, 0, 0.25], ["Zn", "2c", 0.5, 0.5, 0.25], ["Ga", "8m", 0.1317, 0.3275, 0]], "relaxed_in": "r²SCAN", "starting_structure": "a calculated one from the Alexandria database"}, "ground_state": {"method": "r²SCAN", "program": "dft", "energy_above_hull_meV_per_atom": 87, "magnetic_order": "none"}, "notes_on_the_results": {"notes": ["The plasma frequency is 7.36 eV in the ab plane and 7.27 along c, with a root mean square of 7.33. On their own k-mesh, these sums have 0.34 states per eV and atom at the Fermi level.", "The resistivity times λ is 9.49 × 10⁻¹⁶ Ω m² in the ab plane and 9.55 along c, with a harmonic mean of 9.51.", "The remaining notes are on the crystal's structure and ground state.", "The crystal's relaxation began in space group C2/c with 12 atoms in the primitive cell, and ended within 0.03 Å of the higher symmetry of space group P4/mcc.", "Another structure of this formula, one from Alexandria in space group I4/mcm, lies 52 meV per atom below the crystal."]}, "run_times": {"this_property": ["r²SCAN single point with band energies, 18 runs (12 atoms, 250 k-points): from 8 s (bands at 76 k-points) to 49 s (bands at 1,269 k-points) on 16 vCPUs, summing to 7.6 min.", "BoltzTraP2, band interpolation and Boltzmann transport, 4 runs (12 atoms, 10 bands): from 17 s (76 irreducible k-points) to 23 s (1,269 irreducible k-points) on 4 vCPUs (Intel Xeon), summing to 77 s.", "BoltzTraP2, band interpolation and Boltzmann transport, 2 runs (12 atoms, 10 bands): 48 s (3,549 irreducible k-points) and 5.0 min (9,633 irreducible k-points) on 32 vCPUs (Intel Xeon).", "Together these used 5.2 vCPU-hours."]}}